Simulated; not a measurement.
{"formula": "YNiGe2", "space_group": "Cmcm", "property": "Bader charges", "method": {"name": "r²SCAN, with Bader's analysis of the density", "program": "our DFT code", "known_error": "In our tests on over 100 crystals, our DFT code's and VASP's mean charges of an element differed by 0.01 e in the median, and by about 0.3 e at most, in perchlorates, where our DFT code's match a calculation with all the electrons."}, "notes": ["Sites are numbered by element in the order of the structure's list, and are given only where an element's atoms differ by 0.05 e or more.", "A Bader charge is not an oxidation state: in a salt it's usually smaller, and in an alloy it also counts how the atoms share the space.", "Our own script averages the atoms' charges, and gives any maximum of the density on a bond between two like atoms of a non-metal or metalloid to those atoms.", "Electrons between the atoms, as in an electride, count as an atom's unless the density has a maximum there."], "structure": {"cell": {"a": 4.099, "b": 16.641, "c": 4.125}, "sites": [["Y", "4c", 0, 0.1078, 0.25], ["Ni", "4c", 0, 0.3208, 0.25], ["Ge", "4c", 0, 0.458, 0.25], ["Ge", "4c", 0, 0.7493, 0.25]], "relaxed_in": "r²SCAN", "starting_structure": "a calculated one from the Materials Project"}, "values": {"mean_charges_e": {"Y": 1.71, "Ni": -0.59, "Ge": -0.56}, "charges_of_unlike_sites_e": {"Ge1": -0.86, "Ge2": -0.26}, "mean_basin_volumes_Å3": {"Y": 15.7, "Ni": 14.5, "Ge": 20.1}}, "ground_state": {"method": "r²SCAN", "program": "our DFT code", "energy_above_hull_meV_per_atom": 0, "magnetic_order": "none"}, "run_times": {"this_property": ["Our DFT code, r²SCAN single point with Bader charges (8 atoms, 576 k-points): 42 s on 4 vCPUs (AMD EPYC)."]}}